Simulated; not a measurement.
{"formula": "V2FeNi5", "space_group": "Pbam", "property": "plasma frequency and Fermi velocity", "method": {"name": "r²SCAN", "program": "The DFT code and BoltzTraP2 26.3.1", "known_error": "In our tests on 28 metals, its plasma frequencies missed the measured ones by 13% in the median and were mostly too high, most of all in the magnets Fe and FeSn, at 1.7 and 2.6 times the measured."}, "notes": ["BoltzTraP2 interpolated the bands from 1285 irreducible k-points. The sums over the Fermi surface are at 300 K, without spin–orbit coupling. The plasma frequency is Drude's, unscreened. All electrons are taken to have one mean free path λ, which isn't calculated. Correlations that make electrons heavier are left out.", "These are the figures of the magnetic order that is given, and can change much with that order.", "The remaining notes are on the crystal's structure and ground state.", "r²SCAN puts the magnetic metals Cr, Fe and Co too low in energy beside many of their compounds, so one that has been made can seem unstable, most of all where that element is among its competing phases.", "r²SCAN can give a metal moments that are too large, or that the real one lacks, and can choose the wrong order."], "values": {"plasma_frequency_eV": 2.59, "rms_fermi_velocity_1e5_m_per_s": 2.13, "resistivity_times_mean_free_path_1e-16_ohm_m2": 20.4, "lowest_plasma_frequency_eV": 2.5, "highest_plasma_frequency_eV": 2.71, "resistivity_times_mean_free_path_along_best_axis_1e-16_ohm_m2": 17.8, "resistivity_times_mean_free_path_along_worst_axis_1e-16_ohm_m2": 24.2, "spin_polarisation_of_current_percent": -5}, "structure": {"cell": {"a": 5.044, "b": 10.092, "c": 3.497}, "sites": [["V", "4g", 0.2451, 0.1252, 0], ["Fe", "2b", 0, 0, 0.5], ["Ni", "2d", 0, 0.5, 0.5], ["Ni", "4g", 0.2428, 0.3744, 0], ["Ni", "4h", 0.0096, 0.7501, 0.5]], "relaxed_in": "r²SCAN", "starting_structure": "a calculated one from the Alexandria database"}, "ground_state": {"method": "r²SCAN", "program": "dft", "energy_above_hull_meV_per_atom": 51, "magnetic_order": "ferrimagnetic"}, "notes_on_the_results": {"notes": ["The plasma frequency is 2.71 eV along a, 2.56 along c and 2.50 along b, with a root mean square of 2.59.", "The resistivity times λ is 17.8 × 10⁻¹⁶ Ω m² along a, 20.3 along c and 24.2 along b, with a harmonic mean of 20.4.", "The mean plasma frequency is 1.79 eV for the majority spin and 1.87 eV for the minority spin, which add in squares. In these sums the two spins have 0.60 and 0.02 states per eV and atom, with root-mean-square velocities of 1.50 and 7.77 × 10⁵ m/s. With one relaxation time, the current's spin polarisation is 5%, in favour of the minority spin."]}, "run_times": {"this_property": ["r²SCAN single point with band energies, 15 runs (16 atoms, 512 k-points, spin-polarised): from 28 s (bands at 88 k-points) to 86 s (bands at 257 k-points) on 16 vCPUs, summing to 14 min.", "BoltzTraP2, band interpolation and Boltzmann transport, 4 runs (16 atoms): from 8 s (24 bands, 88 irreducible k-points) to 18 s (24 bands, 1,285 irreducible k-points) on 4 vCPUs (AMD EPYC), summing to 49 s.", "Together these used 3.9 vCPU-hours."]}}